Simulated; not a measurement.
{"formula": "C13H12O5", "space_group": "P2_1", "property": "refractive index and optical absorption", "method": {"name": "r²SCAN+rVV10 by independent particles, moved to HSE06's gap, without excitons, local fields, phonons or spin–orbit coupling", "program": "dft", "known_error": "In our tests on three crystals of molecules or rare-gas atoms the refractive index was 6 to 9% too high, partly because their relaxed cells are denser than the measured ones."}, "notes": ["The onsets rest on HSE06's gap, which is too narrow in such crystals, and leave out excitons, which lower a real edge and so take back much of that error, or reverse it. In our two tests, that gap lay 0.3 and 0.4 eV above the measured edge of absorption.", "Coordinates of k are in the reciprocal axes of the conventional cell.", "The remaining notes are on the crystal's structure and ground state.", "In a crystal of molecules, the gap in r²SCAN+rVV10 was typically 35 to 45% narrower than by G₀W₀ in our tests."], "values": {"refractive_index_at_long_wavelengths": 1.71, "electronic_permittivity": 2.93, "refractive_index_at_589_nm": 1.75, "refractive_index_at_589_nm_by_polarisation": {"along b": 1.72, "perpendicular to the bc plane": 1.75, "along c": 1.77}, "birefringence_at_long_wavelengths": 0.044, "birefringence_at_589_nm": 0.052, "abbe_number": 29, "onset_of_direct_absorption_at_1_per_μm_eV": 4.47, "onset_above_band_gap_eV": 0.18, "onset_of_direct_absorption_at_10_per_μm_eV": 5.36, "direct_absorption_at_589_nm_per_μm": 0, "efficiency_of_an_ideal_solar_cell_0.5_μm_thick_by_direct_absorption_percent": 0.0}, "structure": {"cell": {"a": 7.396, "b": 5.693, "c": 13.209, "beta": 102.39}, "sites": [["C", "2a", 0.0726, 0, 0.2876], ["C", "2a", 0.0932, 0.1867, 0.4668], ["C", "2a", 0.1133, 0.2313, 0.1295], ["C", "2a", 0.1389, 0.5217, 0.7467], ["C", "2a", 0.1484, 0.0269, 0.1889], ["C", "2a", 0.1507, 0.1961, 0.3656], ["C", "2a", 0.1706, 0.2491, 0.0363], ["C", "2a", 0.2432, 0.1698, 0.5434], ["C", "2a", 0.2458, 0.8439, 0.1554], ["C", "2a", 0.2655, 0.0645, 0.0022], ["C", "2a", 0.3049, 0.8636, 0.0626], ["C", "2a", 0.3898, 0.7855, 0.7787], ["C", "2a", 0.4059, 0.1647, 0.4973], ["H", "2a", 0.0495, 0.6969, 0.526], ["H", "2a", 0.0366, 0.3751, 0.1541], ["H", "2a", 0.1195, 0.3681, 0.329], ["H", "2a", 0.138, 0.4061, 0.9895], ["H", "2a", 0.237, 0.7654, 0.3685], ["H", "2a", 0.2498, 0.1641, 0.6258], ["H", "2a", 0.2736, 0.6853, 0.2013], ["H", "2a", 0.3059, 0.0794, 0.9284], ["H", "2a", 0.3807, 0.7198, 0.0374], ["H", "2a", 0.4049, 0.9752, 0.7778], ["H", "2a", 0.4355, 0.7151, 0.8566], ["H", "2a", 0.4658, 0.7014, 0.7267], ["O", "2a", 0.1069, 0.778, 0.3333], ["O", "2a", 0.1936, 0.7435, 0.7423], ["O", "2a", 0.2402, 0.3584, 0.7769], ["O", "2a", 0.3485, 0.1696, 0.3924], ["O", "2a", 0.4301, 0.6566, 0.4631]], "relaxed_in": "r²SCAN+rVV10", "starting_structure": "a measured one from the Crystallography Open Database"}, "ground_state": {"method": "r²SCAN+rVV10", "program": "dft", "energy_above_hull_meV_per_atom": 239, "magnetic_order": "none"}, "notes_on_the_results": {"notes": ["Every transition is moved up by 0.85 eV, which makes the least direct gap 4.29 eV, as in HSE06. That is also its band gap.", "The transition across r²SCAN+rVV10's least direct gap, at the zone-boundary point k = (0.5, 0, 0), is weak: its Kane energy 2|p|²/m is 0.25 eV, as a mean over polarisations. The first transition at that point whose mean Kane energy is 1 eV or more lies 0.53 eV higher.", "Some polarisation reaches 1 per μm at 4.29 eV, and at 4.79 eV all of them do, a spread of 0.50 eV. The first polarisation lies at 44° from c and the last along b, 90° apart.", "Up to 11 eV, the mean ε₂, smoothed by 0.1 eV, has peaks of 3.8 at 5.7 eV, 1.3 at 7.2 eV and 1.1 at 8.1 eV."]}, "run_times": {"this_property": ["HSE06 single point with band energies (60 atoms, 12 k-points, bands at 7 k-points): 47 s on 16 vCPUs (Intel Xeon).", "r²SCAN+rVV10 single point with independent-particle optics (60 atoms, 36 k-points, 18-point k-mesh for the optics, 231 bands, k·p interpolation between the k-points): 46 s on 16 vCPUs (Intel Xeon).", "r²SCAN+rVV10 single point with independent-particle optics (60 atoms, 36 k-points, 1 k-point for the optics, 82 empty bands): 26 s on 16 vCPUs (Intel Xeon).", "Together these used 32 vCPU-minutes."]}}